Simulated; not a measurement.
{"formula": "Co4IrGa5", "space_group": "P4/mmm", "property": "optical response and colour of a metal", "method": {"name": "r²SCAN", "program": "dft", "known_error": "In our tests on 21 metals, its reflectance near 633 nm missed the measured one by 4 percentage points in the median, but by 19 to 28 in copper, TiN and AuAl₂, and in an earlier test by 38 in VN."}, "notes": ["The spectrum is that of independent particles, without local fields or spin–orbit coupling. The free electrons' damping isn't calculated, but taken as 0.1 eV. The transitions between bands are smeared by 0.1 eV, and their lifetimes, which would smooth peaks and dips, are left out.", "A reflectance is a flat surface's at normal incidence, and the colour is that of its mirror reflection in daylight. They and ε are means over polarisations. The film is free-standing and has that mean ε, and the sunlight is AM1.5G. The sphere is far smaller than the wavelength, and a value for a range is a mean over photon energy.", "These are the figures of the magnetic order that is given, and can change much with that order. The plasma energy and colour can be far off if the moments are false.", "The lowest plasmon is taken as the first energy at which ε₁ rises through zero with an ε₂ under 2, or under 5 if that zero is sharp. The strongest peak of energy loss can lie far higher. Over 8 eV ε₁ often grazes zero, so the plasmon can be many eV wide, and another zero could have counted. Its energy hasn't been tested against measurement.", "The remaining notes are on the crystal's structure and ground state.", "r²SCAN puts the magnetic metals Cr, Fe and Co too low in energy beside many of their compounds, so one that has been made can seem unstable, most of all where that element is among its competing phases.", "r²SCAN can give a metal moments that are too large, or that the real one lacks, and can choose the wrong order."], "structure": {"cell": {"a": 2.922, "c": 14.192}, "sites": [["Co", "2g", 0, 0, 0.2071], ["Co", "2g", 0, 0, 0.4023], ["Ir", "1a", 0, 0, 0], ["Ga", "1d", 0.5, 0.5, 0.5], ["Ga", "2h", 0.5, 0.5, 0.1116], ["Ga", "2h", 0.5, 0.5, 0.3051]], "relaxed_in": "r²SCAN", "starting_structure": "a calculated one from the Alexandria database"}, "values": {"unscreened_plasma_energy_of_free_electrons_eV": 4.37, "least_unscreened_plasma_energy_over_polarisations_eV": 3.05, "polarisation_of_plasmon_and_onset": "across c", "lowest_plasmon_eV": 20.26, "interband_onset_eV": null, "reflectance_percent": {"450 nm": 43, "550 nm": 48, "633 nm": 48, "650 nm": 49}, "permittivity_at_633_nm": {"ε1": 2.5, "ε2": 17}, "interband_ε2": {"0.5 eV": 39, "0.75 eV": 25, "1 eV": 21, "1.25 eV": 19, "1.5 eV": 18, "2 eV": 16, "3 eV": 9.8, "5 eV": 9.8}, "colour_CIELAB": {"L*": 74, "a*": -1, "b*": 5, "C*": 5}, "sunlight_absorbed_by_an_opaque_piece_percent": 47, "daylight_through_a_10_nm_film_percent": 29, "width_of_hyperbolic_range_eV": 0.0, "absorption_of_a_small_sphere_in_water_um2_per_um3": {"400 to 700 nm": 17, "700 to 1350 nm": 6.8}, "mean_interband_ε2_from_800_to_2500_nm": 23}, "ground_state": {"method": "r²SCAN", "program": "dft", "energy_above_hull_meV_per_atom": 26, "magnetic_order": "antiferromagnetic"}, "notes_on_the_results": {"notes": ["The free electrons' plasma energy is 4.37 eV (4.9 across c and 3.0 along c). The plasmon is given for light polarised across c, where the crystal conducts best. That polarisation's ε₁ first rises through zero at 1.48 eV, but with an ε₂ of 17 that is too damped to count as a plasmon. The lowest zero that is sharp, or has little loss, is the plasmon at 20.26 eV.", "Up to 8 eV, the mean ε₂ of the transitions between bands has a local peak of 15 at 6.6 eV. For light polarised across c, the ε₂ of the transitions between bands is already over 1 at 0.3 eV, the lowest energy that is looked at, so no onset is given. A clear window, in which it stays under 1 just above the plasmon, is looked for only where the plasmon lies under 5 eV.", "The absorption of a small sphere of it in water has no strong, clear peak between 0.5 and 5 eV. The sphere's plasmon needs ε₁ near −3.5 and a small ε₂.", "From 0.84 eV to 1.47 eV, ε₁ is negative for one polarisation and positive for another, and that is the widest of several such stretches. But to count as hyperbolic it has to be larger in size than ε₂ in both, and no such range is 0.05 eV wide. Within that stretch it comes nearest at 1.12 eV, where ε is −9.4 + 20i across c and 8.8 + 23i along c."]}, "run_times": {"this_property": ["r²SCAN single point with independent-particle optics (10 atoms, 864 k-points, 65 empty bands, k·p interpolation between the k-points, spin-polarised): 36 min on 16 vCPUs (AMD EPYC)."]}}